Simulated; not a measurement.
{"formula": "Ge4Se3S", "space_group": "P-1", "property": "a dopant's or impurity's charge states, levels and formation energy", "of": {"defect": "Cd on Ge's site", "site": ["Ge", "2i", 0.2418, 0.616, 0.6208]}, "series": ["Guests on Ge's site in Ge4Se3S (P-1)", "Cd on Ge's site in different crystals"], "results": {"r²SCAN+rVV10": {"method": {"name": "r²SCAN+rVV10 supercell at one k-point, searched from several starting structures in PBEsol, corrected for its size, and set against HSE06's band edges, with the energies of the states that are stable or nearly so from a larger supercell of 144 atoms at four k-points", "program": "VASP 6.6.1 for the supercells and the alignment of the band edges, and our DFT code for the host's permittivities, gap in HSE06 and competing phases, with our own scripts for the search, the relaxations and the size correction", "known_error": "As it's run here, against 16 measured levels of s and p elements on a site (12 in Si or Ge), this method was 0.09 eV off on average, or 7% of the gap (34% at worst), where guessing mid-gap is 31% off. That passed our mark. It gave no value for 2 more. The tests of the method as it's run here weren't blind: the calculation, and our rules for which values count, were refined after results on those cases had been seen, though nothing was fitted to them. Formation energies were checked only for 8 interstitial 3d metals in Si, and were 0.43 eV (16%) from measured ones on average, and mostly too low.", "formation_energies": "They are VASP's, all lowered by 0.04 eV, which is our DFT code's difference from it on single points at a charge of 0, each with its own elements. That is because VASP's PAW files here are lighter."}, "values": {"host_band_gap_in_HSE06_eV": 1.46, "stable_charges": [0], "further_charges_may_be_stable": true, "transition_levels": [], "formation_energy_with_fermi_level_at_valence_band_top_eV": {"0": -0.44}, "formation_energy_with_fermi_level_in_mid_gap_eV": -0.44, "growth_for_these_energies": {"chemical_potentials_from_elements_at_0_K_eV": {"Cd": 0.0, "Ge": 0.0}}}, "bader_charges": {"method": "Bader's partition of r²SCAN+rVV10's density in our DFT code, on VASP's structures and spins, in units of e. They are usually much smaller than formal charges.", "by_the_cell's_charge": {"0": {"guest": 0.86, "atom_that_it_replaces": 0.74, "nearest_neighbours": [{"element": "Se", "count": 2, "mean_charge": -0.71, "in_the_perfect_crystal": -0.68}, {"element": "S", "count": 1, "mean_charge": -0.87, "in_the_perfect_crystal": -0.86}]}, "−2": {"guest": 0.49, "atom_that_it_replaces": 0.74, "nearest_neighbours": [{"element": "Ge", "count": 2, "mean_charge": 0.61, "in_the_perfect_crystal": 0.74}, {"element": "Se", "count": 4, "in_the_perfect_crystal": -0.68}, {"element": "S", "count": 1, "mean_charge": -0.92, "in_the_perfect_crystal": -0.86}]}}}, "second_code": {"method": "Our DFT code repeated the stable states in r²SCAN+rVV10 as single points on VASP's structures and spins, with its own PAW files and its own energies of the elements. It then searched each for a lower electronic state, with the spin free and the atoms held. The structures, the band edges, any change in a larger supercell and any hydrogen-like estimate are taken from the first calculation, so those aren't checked.", "formation_energy_from_the_elements_in_mid_gap": {"VASP_eV": -0.4, "dft_eV": -0.44, "difference_as_percent": -9.2}, "search_by_charge": {"0": "It found no state more than 0.05 eV lower.", "−2": "It found no state more than 0.05 eV lower."}}}, "HSE06": {"method": {"name": "HSE06 supercell at one k-point, with the atoms relaxed from where r²SCAN+rVV10 left them after a search in PBEsol, and corrected for its size, with r²SCAN+rVV10's changes of energy in a larger supercell of 144 atoms at four k-points", "program": "Our DFT code, after the semilocal runs in VASP 6.6.1, with our own scripts for the search, the relaxations and the size correction", "known_error": "As it's run here, against 18 measured levels of s and p elements on a site (13 in Si or Ge), this method was 0.08 eV off on average, or 9% of the gap (36% at worst), and mostly too high, where guessing mid-gap is 32% off. That passed our mark. The tests of the method as it's run here weren't blind: the calculation, and our rules for which values count, were refined after results on those cases had been seen, though nothing was fitted to them."}, "values": {"host_band_gap_eV": 1.47, "stable_charges": [0, -2], "further_charges_may_be_stable": true, "transition_levels": [{"charges": "0/-2", "above_valence_band_eV": 1.24, "below_conduction_band_eV": 0.22}]}}, "DD-RSH-CAM": {"method": {"name": "DD-RSH-CAM supercell at one k-point, with the atoms relaxed from where r²SCAN+rVV10 left them after a search in PBEsol, and corrected for its size, with r²SCAN+rVV10's changes of energy in a larger supercell of 144 atoms at four k-points", "program": "Our DFT code, after the semilocal runs in VASP 6.6.1, with our own scripts for the search, the relaxations and the size correction", "known_error": "As it's run here, against 16 measured levels of s and p elements on a site (13 in Si or Ge), this method was 0.10 eV off on average, or 10% of the gap (42% at worst), and mostly too high, where guessing mid-gap is 31% off. That passed our mark. It gave no value for 2 more. The tests of the method as it's run here weren't blind: the calculation, and our rules for which values count, were refined after results on those cases had been seen, though nothing was fitted to them."}, "values": {"host_band_gap_eV": 1.41, "stable_charges": [0, -2], "further_charges_may_be_stable": true, "transition_levels": [{"charges": "0/-2", "above_valence_band_eV": 1.22, "below_conduction_band_eV": 0.19}]}}}, "formation_energy_from_the_elements_in_mid_gap": {"about": "The guest comes from its element at 0 K, and any atom that it replaces returns to its own, so no compound limits their chemical potentials. The Fermi level is in the middle of HSE06's gap, and each method has its own lowest charge there. The elements have r²SCAN's structures and magnetic orders in each method, but for weak moments and moves worth under 0.05 eV, and any change that r²SCAN found in a larger supercell is added in each. Unless it's noted otherwise, the r²SCAN and rev-vdW-DF2 values are VASP's, shifted by our DFT code's difference from it on single points in r²SCAN. The HSE06 value comes from the same code and supercells as its levels, with no dispersion forces. The rev-vdW-DF2 value comes from single points in VASP on r²SCAN's structures and spins, at each charge within 0.5 eV of the lowest in r²SCAN. HSE06's and rev-vdW-DF2's formation energies haven't been checked against measurements.", "r²SCAN+rVV10": {"program": "VASP, shifted towards our DFT code", "charge": 0, "energy_eV": -0.44}, "HSE06": {"program": "our DFT code", "charge": 0, "energy_eV": -0.38, "by_charge_with_fermi_level_at_valence_band_top_eV": {"0": -0.38, "−2": 2.1}}, "rev-vdW-DF2": {"program": "VASP, shifted towards our DFT code", "charge": 0, "energy_eV": 0.02}, "agreement": {"on_the_sign": "too near zero to tell", "spread_eV": 0.46, "spread_as_percent_of_the_mean_size": 164}}, "explaining_quantities": {"about": "These are for the first supercell, and the charges that came out stable, except those whose energy is only an estimate. Each functional relaxes from the last one's structure, and stops once it's predicted to gain under 8 meV more (16 in r²SCAN, after its first step), so distances may be a few hundredths of an Å off its own minimum, or still the last one's. One k-point can split bonds that should be equal, by as much as 6% for a soft centre in a narrow gap, and so a splitting of that size doesn't show a real distortion. A guest's move off its site may be false too. Orbitals are Kohn–Sham ones at the supercell's one k-point, which misses the band edges, and count from that functional's own valence-band top with no correction for the cell's charge, so they aren't transition levels. The nearest atoms needn't all be bonded.", "host_band_edges_on_r²SCAN+rVV10's_structure_with_the_mean_potentials_aligned": {"r²SCAN+rVV10": {"valence_band_top_eV": 0.0, "conduction_band_bottom_eV": 1.1}, "HSE06": {"valence_band_top_eV": -0.16, "conduction_band_bottom_eV": 1.3}}, "host_static_permittivity_in_r²SCAN_principal_values": [17.0, 17.6, 21.9], "r²SCAN+rVV10": {"moments_and_shares": "within VASP's atomic spheres", "nearest_atoms_of_the_replaced_atom_Å": {"S": [2.44], "Se": [2.57, 2.59]}, "by_charge": {"0": {"nearest_atoms_Å": {"S": [2.56], "Se": [2.66, 2.69]}, "guest_off_its_site_Å": 0.06, "largest_move_of_a_host_atom_Å": 0.21, "the_cell's_moment_μB": 0, "highest_filled_orbital": {"eV": -0.16, "percent_on_the_guest": 0}, "lowest_empty_orbital": {"eV": 1.01, "percent_on_the_guest": 21}}, "-2": {"is_settled": false, "nearest_atoms_Å": {"S": [2.73], "Se": [2.78, 2.85, 3.26], "Ge": [2.82, 2.87]}, "largest_move_of_a_host_atom_Å": 0.37, "the_cell's_moment_μB": 0, "highest_filled_orbital": {"eV": 0.55, "percent_on_the_guest": 16}, "lowest_empty_orbital": {"eV": 1.29, "percent_on_the_guest": 1}}}}, "HSE06": {"moments_and_shares": "Hirshfeld's and Voronoi's, in our DFT code", "nearest_atoms_of_the_replaced_atom_Å": {"S": [2.43], "Se": [2.57, 2.57]}, "by_charge": {"0": {"nearest_atoms_Å": {"S": [2.55], "Se": [2.66, 2.68]}, "guest_off_its_site_Å": 0.08, "largest_move_of_a_host_atom_Å": 0.22, "the_cell's_moment_μB": 0, "highest_filled_orbital": {"eV": -0.16, "percent_on_the_guest": 0}, "lowest_empty_orbital": {"eV": 1.4, "percent_on_the_guest": 21}}, "-2": {"nearest_atoms_Å": {"S": [2.72], "Se": [2.77, 2.85, 3.27], "Ge": [2.85, 2.9]}, "largest_move_of_a_host_atom_Å": 0.37, "the_cell's_moment_μB": 0, "highest_filled_orbital": {"eV": 0.62, "percent_on_the_guest": 16}, "lowest_empty_orbital": {"eV": 1.66, "percent_on_the_guest": 1}}}}, "DD-RSH-CAM": {"moments_and_shares": "Hirshfeld's and Voronoi's, in our DFT code", "nearest_atoms_of_the_replaced_atom_Å": {"S": [2.43], "Se": [2.57, 2.58]}, "by_charge": {"0": {"nearest_atoms_Å": {"S": [2.57], "Se": [2.68, 2.71]}, "guest_off_its_site_Å": 0.05, "largest_move_of_a_host_atom_Å": 0.21, "the_cell's_moment_μB": 0, "highest_filled_orbital": {"eV": -0.14, "percent_on_the_guest": 0}, "lowest_empty_orbital": {"eV": 1.36, "percent_on_the_guest": 20}}, "-2": {"nearest_atoms_Å": {"S": [2.72], "Se": [2.78, 2.86, 3.27], "Ge": [2.87, 2.92]}, "largest_move_of_a_host_atom_Å": 0.36, "the_cell's_moment_μB": 0, "highest_filled_orbital": {"eV": 0.62, "percent_on_the_guest": 16}, "lowest_empty_orbital": {"eV": 1.61, "percent_on_the_guest": 1}}}}}, "structure": {"host": {"relaxed_in": "r²SCAN+rVV10", "relaxed_by": "our DFT code", "cell": {"a": 5.879, "b": 5.879, "c": 11.485, "alpha": 101.76, "beta": 102.22, "gamma": 100.71}, "sites": [["Ge", "2i", 0.1277, 0.246, 0.1248], ["Ge", "2i", 0.2418, 0.616, 0.6208], ["Ge", "2i", 0.2437, 0.8702, 0.3798], ["Ge", "2i", 0.3627, 0.2547, 0.8678], ["Se", "2i", 0.2075, 0.697, 0.1512], ["Se", "2i", 0.2975, 0.8064, 0.8498], ["Se", "2i", 0.3033, 0.2989, 0.3545], ["S", "2i", 0.1889, 0.2112, 0.6502]], "starting_structure": "an ordered model of a disordered alloy, made by putting other elements into a structure from the Materials Project or the Crystallography Open Database and relaxing it with the learned potential PET-OMat"}, "defect_in_r²SCAN+rVV10": {"supercell_vectors_Å": [[-11.759, 0.017, -0.021], [3.539, -2.952, -10.849], [-3.71, -11.548, 0.007]], "the_16_nearest_atoms_from_the_guest_by_charge_Å": {"0": [["S", -0.03, -2.55, 0.22], ["Se", 2.61, 0.53, 0.17], ["Se", -0.5, 0.56, 2.58], ["Se", -3.29, 0.47, 0.31], ["Ge", -1.99, -0.58, -2.65], ["Se", 1.38, -1.04, -2.91], ["Ge", 0.27, 2.2, -2.63], ["S", -1.06, 3.37, 0.36], ["Ge", -2.39, -2.83, -0.03], ["Ge", 0.43, -2.74, 2.6], ["Ge", 2.47, 3.03, -0.03], ["Ge", 2.93, 0.16, 2.68], ["Ge", -2.97, 0.13, 2.84], ["S", -2.11, 1.83, -3.02], ["Ge", -0.61, 3.06, 2.75], ["Ge", 3.52, -2.76, -0.03]], "-2, not settled": [["S", 0.08, -2.65, 0.61], ["Se", 2.69, 0.38, 0.61], ["Ge", -1.96, -0.51, -1.97], ["Se", -0.45, 0.45, 2.78], ["Ge", 0.2, 2.09, -1.95], ["Se", 1.48, -1.21, -2.64], ["Se", -3.37, 0.4, 0.58], ["S", -1.01, 3.31, 0.59], ["Ge", -2.26, -2.92, 0.29], ["S", -2.1, 1.82, -2.54], ["Ge", 2.58, 2.86, 0.32], ["Ge", 0.45, -2.83, 2.95], ["Ge", -0.57, 2.92, 3.03], ["Ge", -2.89, 0.07, 3.12], ["Ge", 2.96, 0.08, 3.1], ["Ge", 3.5, -2.82, 0.36]]}}}, "notes": {"on all the methods": ["Charges from +2 to −2 were calculated, in a supercell of 64 atoms whose images lie 11.8 Å apart. There, at one mean-value k-point, away from Γ, VASP relaxed 85 defect structures with PBEsol, and then, with r²SCAN+rVV10, the best at each charge that the defect held. A relaxation stops, often at its first step in the second functional, once it is predicted to gain under 4 meV more in the first or 8 meV in the second (16 after its first step), and that gain is counted. One that runs out of steps may have up to 50 meV left. The size correction (after Kumagai and Oba) uses a static permittivity of 17 to 22 by axis. Of the structures in PBEsol, 20 began from random distortions on the reported site, at charges of 0, −1 and −2. Where PBEsol left other forms near the best there, the lowest few were relaxed in r²SCAN+rVV10 too. Last, two in PBEsol began from the best structure of a nearby charge. That stage found no clearly lower state that is counted. Since the first supercell's size can decide between close structures, two more of them, at charges of 0 and −2, were relaxed in r²SCAN+rVV10 in a larger one too. No clearly lower state came of that. Each of three sites of Ge had its own search through the charges. The numbers here are for the site Ge2, on which the defect costs least in r²SCAN+rVV10, to within 0.1 eV, in mid-gap. Of the four sites that Ge has, only three were calculated.", "The levels on the other sites are only for information, and are from r²SCAN+rVV10's energies in the first supercell, counted from HSE06's valence-band top. On Ge1 it costs 0.06 eV more in mid-gap, and has (0/−1) at 1.30 eV. On Ge3 it costs 0.07 eV more in mid-gap, and has (0/−2) at 1.02 eV.", "An electron that might trap itself beside it wasn't sought.", "Only the nearest neighbours are listed, so longer bonds may be left out.", "An element's sites are numbered in the order in which the structure lists them.", "Every value leaves out spin–orbit coupling, which in r²SCAN+rVV10 hardly changes the host's gap.", "The host was relaxed with its symmetry kept. On a coarser k-mesh that both codes took, VASP's gap with the supercell's PAW files differs from our DFT code's in HSE06 by −0.006 eV (−0.4%), and in DD-RSH-CAM by +0.026 eV (+1.8%).", "DD-RSH-CAM's share of exact exchange comes from the electronic permittivity in r²SCAN, and wasn't made self-consistent. Fitted to the screening in the random-phase approximation on r²SCAN's bands, its inverse range is 1.24 Å⁻¹.", "The search can still miss a lower structure. In 91 settled defects of a random sample, twelve further random starting structures at each charge that they held lowered the least energy at some Fermi level by over 0.1 eV in 11, in r²SCAN's first supercell. The median of those falls was 0.4 eV (17% of the gap), and the largest 1.9 eV. Counting unstable charges too, 27 of 424 states fell by over 0.1 eV. This record's values include no such further random structures.", "To scale any error here, 0.1 eV is 6.9% of this crystal's gap in HSE06. The tests and other runs of ours that the methods' notes cite mostly used earlier builds of the programs."], "on r²SCAN+rVV10": ["Aligned by the mean electrostatic potential, HSE06's valence-band top lies 0.16 eV below r²SCAN+rVV10's, and its conduction-band bottom 0.19 eV above r²SCAN+rVV10's, whose gap is 1.10 eV with the supercell's settings. Unless it is said below, a deep level stays put while those edges move, so its depth changes by that edge's shift.", "With r²SCAN+rVV10, VASP also relaxed the states that are stable or nearly so in a larger supercell, of 144 atoms whose images lie 15.6 Å apart, and corrected them likewise. That changed their energies by −0.10 eV at 0, 0.00 eV at −1 and 0.00 eV at −2. In that cell they and the perfect crystal were last relaxed with four k-points in place of one, which by itself changed their energies by up to 0.03 eV, except that a state with a trapped or a widely spread carrier kept one, and takes that change from a state without it. The results include those changes, while the structures and the relaxation that follows a capture are the first cell's. Any other charge takes the change of the nearest one that was repeated. Counting from the valence-band top, the first cell alone gave (0/−2) at 1.09 eV. Not all of that is settled. A still larger cell might move the formation energy by up to as much again, either way.", "At a charge of 0, it has 1 S at 2.56 Å and 2 Se at 2.68 Å, where Ge had 1 S at 2.44 Å and 2 Se at 2.57 Å. At a charge of −2, it has 1 S at 2.73 Å, 4 Se at 2.78 to 3.44 Å and 2 Ge at 2.82 to 2.87 Å, where Ge had 1 S at 2.44 Å and 4 Se at 2.56 to 3.39 Å, and lies 0.3 Å off the site.", "At a charge of −2 the defect can capture a hole from the valence-band top, which frees 0.96 eV. Its luminescence isn't settled, since its level (−1/−2) turns on whether one of its orbitals moves with a band edge, which is in doubt, so these numbers are only for information. The atoms then move, by 4.9 amu^½ Å in mass-weighted distance, and give 0.29 eV to phonons, so the emission peaks at 0.67 eV. Of that relaxation, 0.04 eV is the correction for the cell's size, mostly for the ions' polarisation beyond it. The motion and its forces are only those within the cell. By the forces that set off that motion, the phonons' mean energy is 16 meV, and so the Huang–Rhys factor is 18. That makes the band 0.16 eV wide at half its height in the cold, and 0.29 eV at 300 K. The two states' parabolas cross 0.39 eV up, which is the classical barrier to capture without light. Any error in HSE06's gap passes into these energies. This capture is at the level (−1/−2), 0.96 eV above the valence-band top and 0.49 eV below the conduction-band bottom. That isn't among the levels above, since the state at a charge of −1 misses being stable by 0.18 eV where it comes nearest. In that state, with one unpaired electron, it has 1 S at 2.67 Å, 3 Se at 2.75 to 3.23 Å and 2 Ge at 3.04 to 3.08 Å, where Ge had 1 S at 2.44 Å and 3 Se at 2.56 to 3.37 Å, and lies 0.3 Å off the site.", "The charge −1 misses being stable by 0.18 eV. But its electron is taken to move with the conduction-band bottom from r²SCAN to HSE06, which adds 0.19 eV, while those at −2 aren't, in much the same structure. So it may be stable, and its energy and levels aren't settled. Whether a charge more negative than 0 is stable isn't known, since that turns on an energy that this method can't give.", "These numbers aren't settled, and are only for information. With the Fermi level at the valence-band top, the formation energy came out at 0.89 eV at a charge of −1 and 1.85 eV at −2. Counted from the valence-band top, the runs put the level (0/−2) at 1.15 eV.", "The formation energies count from the elements at 0 K, and not from a real growth, since a compound that limits that is held out so that predictions can be checked on it. So they don't tell how readily the defect forms, and may be below zero."], "on HSE06": ["Our DFT code then relaxed the perfect cell and three of the defect's structures in HSE06, on the same lattice but without dispersion forces. The perfect cell's atoms moved by up to 0.02 Å, which gained 0.02 eV, and the defect's structures were given the same moves beforehand. The valence-band top and the gap of 1.47 eV are HSE06's by our DFT code for the crystal's own cell, whose atoms were relaxed likewise, but on a k-mesh and with its symmetry kept. That widened the gap by 0.01 eV.", "At each structure's end our DFT code searched for a lower electronic state, with the net spin free. The atoms were held in that search, so it can miss a state that is lower only once they have moved. For the states that count it found none more than 0.03 eV lower.", "With r²SCAN+rVV10, VASP also relaxed the states that are stable or nearly so in a larger supercell, of 144 atoms whose images lie 15.6 Å apart, and corrected them likewise. That changed their energies by −0.10 eV at 0, 0.00 eV at −1 and 0.00 eV at −2. In that cell they and the perfect crystal were last relaxed with four k-points in place of one, which by itself changed their energies by up to 0.03 eV, except that a state with a trapped or a widely spread carrier kept one, and takes that change from a state without it. HSE06 wasn't run in that cell, and its energies at those charges are given the same changes. Any other charge takes the change of the nearest one that was repeated.", "As the Fermi level rises through the gap, the defect's charge goes from 0 to −2. (0/−2) lies 1.24 eV above the valence-band top and 0.22 eV below the conduction-band bottom. It takes more than one electron at once, but there the charge −1 lies 0.02 eV higher, so near that a negative U isn't shown. No positive state was found to be stable in the gap.", "Counting from the valence-band top, the study from r²SCAN+rVV10's energies, in HSE06's gap of 1.46 eV on r²SCAN's structure, has (0/−2) at 1.15 eV. Not all of that study's levels are settled.", "At a charge of 0, it has 1 S at 2.55 Å and 2 Se at 2.67 Å, where Ge had 1 S at 2.44 Å and 2 Se at 2.56 Å. At a charge of −2, it has 1 S at 2.72 Å, 3 Se at 2.77 to 3.27 Å and 2 Ge at 2.85 to 2.90 Å, where Ge had 1 S at 2.44 Å and 3 Se at 2.55 to 3.37 Å, and lies 0.3 Å off the site.", "The defect's own relaxation in HSE06 gained 0.02 eV at 0, 0.01 eV at −1 and 0.02 eV at −2.", "The following capture's numbers are only for information, and aren't settled, since one of its two states isn't counted as stable. At a charge of −2 the defect can capture a hole from the valence-band top, which frees 1.22 eV. The atoms then move, by 5.1 amu^½ Å in mass-weighted distance, and give 0.31 eV to phonons, so the emission peaks at 0.91 eV. Of that relaxation, 0.03 eV is the correction for the cell's size, mostly for the ions' polarisation beyond it. The motion and its forces are only those within the cell. By the forces that set off that motion, the phonons' mean energy is 17 meV, and so the Huang–Rhys factor is 18. That makes the band 0.17 eV wide at half its height in the cold, and 0.30 eV at 300 K. The two states' parabolas cross 0.66 eV up, which is the classical barrier to capture without light. Any error in HSE06's gap passes into these energies. This capture is at the level (−1/−2), 1.22 eV above the valence-band top and 0.25 eV below the conduction-band bottom. That isn't among the levels above, since the state at a charge of −1 misses being stable by 0.02 eV where it comes nearest. In that state, with one unpaired electron, it has 1 S at 2.66 Å, 3 Se at 2.75 to 3.24 Å and 2 Ge at 3.06 to 3.11 Å, where Ge had 1 S at 2.44 Å and 3 Se at 2.55 to 3.37 Å, and lies 0.3 Å off the site.", "That near the conduction-band bottom, and at so high a charge, (0/−2) may not lie in the gap at all, given the error of the correction for the cell's size."], "on DD-RSH-CAM": ["Our DFT code then relaxed the perfect cell and three of the defect's structures in DD-RSH-CAM, on the same lattice but without dispersion forces. The perfect cell's atoms moved by up to 0.02 Å, which gained 0.01 eV, and the defect's structures were given the same moves beforehand. The valence-band top and the gap of 1.41 eV are DD-RSH-CAM's by our DFT code for the crystal's own cell, whose atoms were relaxed likewise, but on a k-mesh and with its symmetry kept. That hardly changed the gap. DD-RSH-CAM's share of exact exchange falls from 100% at short range to 8% at long range, which is the inverse of the crystal's electronic permittivity, and is half way between at 0.4 Å.", "At each structure's end our DFT code searched for a lower electronic state, with the net spin free. The atoms were held in that search, so it can miss a state that is lower only once they have moved. For the states that count it found none more than 0.03 eV lower.", "With r²SCAN+rVV10, VASP also relaxed the states that are stable or nearly so in a larger supercell, of 144 atoms whose images lie 15.6 Å apart, and corrected them likewise. That changed their energies by −0.10 eV at 0, 0.00 eV at −1 and 0.00 eV at −2. In that cell they and the perfect crystal were last relaxed with four k-points in place of one, which by itself changed their energies by up to 0.03 eV, except that a state with a trapped or a widely spread carrier kept one, and takes that change from a state without it. DD-RSH-CAM wasn't run in that cell, and its energies at those charges are given the same changes. Any other charge takes the change of the nearest one that was repeated.", "As the Fermi level rises through the gap, the defect's charge goes from 0 to −2. (0/−2) lies 1.22 eV above the valence-band top and 0.19 eV below the conduction-band bottom. It takes more than one electron at once, but there the charge −1 lies 0.01 eV higher, so near that a negative U isn't shown. No positive state was found to be stable in the gap.", "Counting from the valence-band top, the study from r²SCAN+rVV10's energies, in HSE06's gap of 1.5 eV, has (0/−2) at 1.15 eV. That puts (0/−2) 0.31 eV below HSE06's conduction-band bottom. Not all of that study's levels are settled.", "At a charge of 0, it has 1 S at 2.57 Å and 2 Se at 2.68 to 2.71 Å, where Ge had 1 S at 2.44 Å and 2 Se at 2.57 Å. At a charge of −2, it has 1 S at 2.72 Å, 4 Se at 2.78 to 3.46 Å and 2 Ge at 2.87 to 2.92 Å, where Ge had 1 S at 2.44 Å and 4 Se at 2.56 to 3.39 Å, and lies 0.3 Å off the site.", "The defect's own relaxation in DD-RSH-CAM gained 0.02 eV at 0, 0.02 eV at −1 and 0.03 eV at −2.", "The following capture's numbers are only for information, and aren't settled, since one of its two states isn't counted as stable. At a charge of −2 the defect can capture a hole from the valence-band top, which frees 1.21 eV. The atoms then move, by 5.0 amu^½ Å in mass-weighted distance, and give 0.29 eV to phonons, so the emission peaks at 0.92 eV. Of that relaxation, 0.04 eV is the correction for the cell's size, mostly for the ions' polarisation beyond it. The motion and its forces are only those within the cell. By the forces that set off that motion, the phonons' mean energy is 17 meV, and so the Huang–Rhys factor is 18. That makes the band 0.16 eV wide at half its height in the cold, and 0.30 eV at 300 K. The two states' parabolas cross 0.72 eV up, which is the classical barrier to capture without light. Any error in DD-RSH-CAM's gap passes into these energies. This capture is at the level (−1/−2), 1.21 eV above the valence-band top and 0.20 eV below the conduction-band bottom. That isn't among the levels above, since the state at a charge of −1 misses being stable by 0.01 eV where it comes nearest. In that state, with one unpaired electron, it has 1 S at 2.67 Å, 3 Se at 2.76 to 3.24 Å and 2 Ge at 3.06 to 3.11 Å, where Ge had 1 S at 2.44 Å and 3 Se at 2.56 to 3.36 Å, and lies 0.3 Å off the site.", "That near the conduction-band bottom, and at so high a charge, (0/−2) may not lie in the gap at all, given the error of the correction for the cell's size."]}, "run_times": ["HSE06 single point, with a search for lower states, in our DFT code, 2 runs (64 atoms): 206 to 355 s each on 8 vCPUs (AMD EPYC).", "HSE06 relaxation, with a search for lower states, in our DFT code, 4 runs (64 atoms): 131 to 1,324 s each on 8 vCPUs (AMD EPYC, Intel Xeon).", "HSE06 band edges of the host in our DFT code (16 atoms): 18 s on 16 vCPUs (AMD EPYC).", "HSE06 relaxation of the host's own cell in our DFT code (16 atoms): 236 s on 8 vCPUs (Intel Xeon).", "HSE06 band edges of the host in our DFT code (16 atoms): 35 s on 8 vCPUs (AMD EPYC).", "DD-RSH-CAM single point, with a search for lower states, in our DFT code, 2 runs (64 atoms): 311 to 454 s each on 8 vCPUs (AMD EPYC).", "DD-RSH-CAM relaxation, with a search for lower states, in our DFT code, 4 runs (64 atoms): 286 to 741 s each on 8 vCPUs (AMD EPYC).", "DD-RSH-CAM band edges of the host in our DFT code (16 atoms): 32 s on 16 vCPUs (AMD EPYC).", "DD-RSH-CAM relaxation of the host's own cell in our DFT code (16 atoms): 495 s on 8 vCPUs (Intel Xeon).", "DD-RSH-CAM band edges of the host in our DFT code (16 atoms): 177 s on 8 vCPUs (Intel Xeon).", "HSE06 single point of a reference in our DFT code, 2 runs (2 atoms): 16 to 17 s each on 8 vCPUs (AMD EPYC).", "r²SCAN+rVV10 single point, with a search for lower states, in our DFT code, 3 runs (64 atoms): 59 to 227 s each on 8 vCPUs (AMD EPYC, Intel Xeon).", "r²SCAN+rVV10 single point of a reference in our DFT code, 2 runs (2 atoms): 3 to 4 s each on 8 vCPUs (AMD EPYC)."]}